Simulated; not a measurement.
{"formula": "Cs2Li2TiSe4", "space_group": "C222", "property": "refractive index and optical absorption", "method": {"name": "r²SCAN+rVV10 by independent particles, moved to HSE06's gap, without excitons, local fields, phonons or spin–orbit coupling", "program": "dft", "known_error": "In our tests on 54 crystals with direct gaps over 1.2 eV, it missed the refractive index measured below the gap by 3% on average, while Abbe numbers were about a quarter too high, and absorption near the edge was often only half the measured."}, "notes": ["The onsets share the error of HSE06's gap. In our tests on 150 semiconductors to which it gave 1 to 4 eV, HSE06 missed the measured gap by 0.3 eV on average, and was up to about 1 eV too narrow in ionic ones.", "Coordinates of k are in the reciprocal axes of the conventional cell.", "The remaining notes are on the crystal's structure and ground state.", "The gap in r²SCAN+rVV10 is typically 20 to 30% too narrow, by our tests."], "structure": {"cell": {"a": 6.212, "b": 13.933, "c": 6.195}, "sites": [["Cs", "4k", 0.25, 0.25, 0.2701], ["Li", "2a", 0, 0, 0], ["Li", "2c", 0.5, 0, 0.5], ["Ti", "2b", 0, 0.5, 0], ["Se", "8l", 0.2263, 0.4042, 0.7754]], "relaxed_in": "r²SCAN+rVV10", "starting_structure": "a calculated one, made by putting other elements into a structure from the Materials Project or the Crystallography Open Database and relaxing it with the learned potential PET-OMat"}, "values": {"refractive_index_at_long_wavelengths": 2.12, "electronic_permittivity": 4.47, "refractive_index_at_589_nm": 2.25, "refractive_index_at_589_nm_by_polarisation": {"along a": 2.26, "along b": 2.23, "along c": 2.25}, "birefringence_at_long_wavelengths": 0.015, "birefringence_at_589_nm": 0.024, "abbe_number": 10, "onset_of_direct_absorption_at_1_per_μm_eV": 3.17, "onset_above_band_gap_eV": 0.32, "onset_of_direct_absorption_at_10_per_μm_eV": 3.45, "direct_absorption_at_589_nm_per_μm": 0, "efficiency_of_an_ideal_solar_cell_0.5_μm_thick_by_direct_absorption_percent": 2.9}, "ground_state": {"method": "r²SCAN+rVV10", "program": "dft", "energy_above_hull_meV_per_atom": 0, "magnetic_order": "none"}, "notes_on_the_results": {"notes": ["Every transition is moved up by 0.69 eV, which makes the least direct gap 2.98 eV, as in HSE06. The band gap in HSE06 is 2.86 eV, and without phonons nothing is absorbed between the two.", "The transition across r²SCAN+rVV10's least direct gap, at the zone-boundary point k = (0, 0, 0.5), is weak: its Kane energy 2|p|²/m is 0.09 eV, as a mean over polarisations (0.26 along a, 0.00 along b and 0.00 along c). The first transition at that point whose mean Kane energy is 1 eV or more lies 1.78 eV higher.", "Some polarisation reaches 1 per μm at 3.14 eV, and at 3.35 eV all of them do, a spread of 0.21 eV. By axis, it is first reached at 3.14 eV along a, 3.35 eV along b and 3.33 eV along c.", "Up to 10 eV, the mean ε₂, smoothed by 0.1 eV, has peaks of 5.7 at 4.0 eV, 4.8 at 5.1 eV, 5.3 at 6.3 eV and 5.1 at 7.6 eV.", "Sunlight (AM1.5G) offers 2.7 mA/cm² above the band gap of 2.86 eV, of which a film 500 nm thick on a mirror, with no reflection at its front, absorbs 1.3 by direct transitions. With only the radiative loss of a perfect absorber with that gap, a film's efficiency would be 2.9%."]}, "run_times": {"this_property": ["HSE06 single point with band energies (9 atoms, 36 k-points, bands at 5 k-points): 17 s on 16 vCPUs (AMD EPYC).", "r²SCAN+rVV10 single point with independent-particle optics (9 atoms, 64 k-points, 32-point k-mesh for the optics, 103 bands, k·p interpolation between the k-points): 64 s on 4 vCPUs (Intel Xeon).", "r²SCAN+rVV10 single point with independent-particle optics (9 atoms, 64 k-points, 1 k-point for the optics, 23 empty bands): 23 s on 4 vCPUs (AMD EPYC).", "Together these used 10 vCPU-minutes."]}}